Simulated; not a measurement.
{"step": "Mo(CH2CHCHCH2)3* + O* → Mo(CH2CHCHCH2)2* + CH2CHCH(CH2)O*", "face": "Mo(110)", "about": "Part of a network of reactions for the thermal atomic layer deposition of Mo on itself. The slab was cut from the crystal at rev-vdW-DF2's lattice (a = 3.149 Å), and is 6.7 Å thick, with its lowest 50% of atoms held. In rev-vdW-DF2's tests of this slab with Cl, CO and an adatom, a finer k-mesh than the energies' moved an energy of adsorption by up to 0.03 eV (1.5%), a wider cell (where the site was the same) by 0.02 eV (0.8%), and more held layers by 0.02 eV (0.9%), where the percentages are of those energies' mean size. ", "method": "Plane-wave PAW DFT in our DFT code. rev-vdW-DF2 made the structures and vibrations, from starts that learned potentials proposed, and r²SCAN+rVV10, optB88-vdW and RPBE are single points on those structures. optB88-vdW is close kin to rev-vdW-DF2, so their agreement shows little, and RPBE has no dispersion, so it binds large fragments too weakly. A star marks what is adsorbed. Each fragment is alone in its cell on a clean face, where a film that grows is crowded and rough. Energies are electronic, with no zero-point energy unless they say so. The slab is Mo100, with its lowest 50 atoms held, in a cell of 1.75 nm² by 25 Å, with a dipole correction. Its k-mesh is 2×2 shifted for structures and 3×3 for energies, which are extrapolated from a Gaussian smearing of 0.2 eV. Each energy had a search for lower electronic states. rev-vdW-DF2's also tested for a magnet, and the other methods have spin only where it found one. Reactants and products are each at their lowest found, and apart, from runs that aren't among those timed here. For a metal complex that any cycle doses, a whole silane, H2, O2, O3 and N2O, that is only among the forms in which it lands from the gas.", "search": "The learned potential PET-MAD began 64 scans, and refined the lowest. Another learned potential climbed from 32 copies of the lowest tops.", "known_errors": ["Against 9 binding energies of H, O and small molecules on Ru, Rh and Ir, derived from measurements, the mean absolute error was 0.33 eV (29% of the mean size) in rev-vdW-DF2, 0.49 (43%) in r²SCAN+rVV10, 0.33 (29%) in optB88-vdW and 0.29 (25%) in RPBE. In rev-vdW-DF2, all of them were too strong. RPBE's error is mostly that of NH₃ and two alkanes, which it binds too weakly or not at all. In rev-vdW-DF2, 7 differences between them of over 0.2 eV (0.61 on average) were 25% off, and 100% had the right sign. So rev-vdW-DF2 missed our pass mark (0.2 eV and 25%, with differences under 50% off and 85% right in sign). Trends between faces are barely tested. No measured case had a halogen, a precursor or a large ligand, or was on Mo or a compound.", "In all 26 whole reactions that were checked against tabulated enthalpies (of metal halides, carbonyls and RuO₄), all four methods put the way from the gaseous precursor to the film too far uphill, by a mean 1.6 to 1.9 eV a molecule (47% to 57% of the mean size). Their spread doesn't show this error, and how it's shared among the steps is unknown.", "A random 162 steps were searched again on PET-MAD alone, about three times as hard and from another seed. In rev-vdW-DF2 its top was over 0.1 eV lower (about 14% of a typical barrier) in 24, and that much higher in 11. Only 10 of the lower ones were converged saddles that lead to the products, and those were at most 0.5 eV lower.", "As a test of the program alone, VASP made r²SCAN+rVV10 single points on the same structures for 1099 steps of smaller fragments without spin. Its barriers differed from our DFT code's by a mean 0.004 eV (0.6% of their mean size), and by at most 0.03."], "outcome": "Its barrier is unknown, which doesn't show that the step is slow. DFT converged no saddle on the lowest proposed path, and gave no sound estimate of its top.", "reaction_energy_eV": {"rev-vdW-DF2": 1.73, "r²SCAN+rVV10": 1.78, "optB88-vdW": 1.62, "RPBE": 1.59, "range": "0.19 eV, 11% of their mean size (0.16 eV without RPBE)", "signs": "agree"}, "notes": ["Whatever has over nine atoms other than H is in a wider cell than the rest. Each energy is taken against its own cell's clean slab."], "run_times": ["a search for a fragment's poses with the learned potential PET-MAD (131 atoms): 1,728 s on 16 vCPUs (Intel Xeon).", "a search for a step's saddles with the learned potential PET-MAD (132 atoms): 7,251 s on 16 vCPUs (Intel Xeon).", "rev-vdW-DF2 search for a saddle and its ends in our DFT code, with the learned potential PET-MAD choosing the steps (132 atoms): 13,596 s on 16 vCPUs (AMD EPYC).", "rev-vdW-DF2 relaxation of a slab in our DFT code (100 atoms): 112 s on 16 vCPUs (AMD EPYC).", "rev-vdW-DF2 single point on a slab in our DFT code, with a search for lower electronic states, 2 runs (100 atoms): 46 to 698 s each on 16 vCPUs (AMD EPYC).", "r²SCAN+rVV10 single point on a slab in our DFT code, with a search for lower electronic states (100 atoms): 342 s on 16 vCPUs (AMD EPYC).", "optB88-vdW single point on a slab in our DFT code, with a search for lower electronic states (100 atoms): 82 s on 16 vCPUs (AMD EPYC).", "RPBE single point on a slab in our DFT code, with a search for lower electronic states (100 atoms): 78 s on 16 vCPUs (AMD EPYC).", "searches for saddles and their ends with a learned potential, and not DFT (132 atoms): 31 s on one shared H100.", "rev-vdW-DF2 relaxation of a held top in our DFT code, with the learned potential PET-MAD choosing the steps (132 atoms): 903 s on 16 vCPUs (Intel Xeon)."]}